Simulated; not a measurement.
{"formula": "La4Se3S", "space_group": "Cmmm", "property": "surface energy and work function", "of": {"face": "(1 1 0)", "terminations": ["half a plane of La, with SeS at 1.67 Å beneath it as cut", "half a plane of La, with 2 Se at 1.81 Å beneath it as cut"]}, "method": {"name": "r²SCAN+rVV10 on a slab", "program": "dft", "known_error": "In our r²SCAN tests, work functions were 0.2 eV too low on average and up to 0.7 (37 faces of 16 crystals), and five elements' mean surface energies within 21% of measurement; compounds' are untested."}, "notes": ["The surface stress is rough: in our test on one face of a metal, it went from 0.8 to 1.9 N/m with the mesh and the thickness.", "The cut leaves half of one plane on each side, and a face that ends in a whole plane can have very different values.", "The cut breaks 14.3 La–Se (3.02 to 3.10 Å), 4.8 La–S (2.93 Å) and 1.6 La–La (4.04 Å) bonds per nm², for the two new faces together.", "The slab's two sides differ, so its energy and stress are their means, and any pair of numbers is in the order of the terminations.", "The slab is bare and stoichiometric. A learned potential (PET-OMat) chose its cut and starting positions, from which r²SCAN+rVV10 relaxed it, with its middle held. A reconstruction may have been missed, and no other thickness was tried."], "values": {"mean_surface_energy_J_per_m2": 1.35, "work_function_eV": [3.05, 2.98], "mean_tensile_surface_stress_averaged_over_directions_N_per_m": 0.0, "outer_atoms_move_out_from_slab_middle_A": [{"La": -0.12}, {"La": -0.2}]}, "structure": {"cell": {"a": 8.543, "b": 12.057, "c": 4.257}, "sites": [["La", "4g", 0.2364, 0, 0], ["La", "4j", 0, 0.2428, 0.5], ["Se", "2c", 0.5, 0, 0.5], ["Se", "4e", 0.25, 0.25, 0], ["S", "2d", 0, 0, 0.5]], "relaxed_in": "r²SCAN+rVV10", "starting_structure": "a calculated one from the Alexandria database", "slab": {"atoms": 32, "thickness_A": 13.9, "surface_cell": {"a": 4.26, "b": 14.78, "gamma": 90.0}}}, "ground_state": {"method": "r²SCAN+rVV10", "program": "dft", "energy_above_hull_meV_per_atom": 3, "magnetic_order": "none"}, "notes_on_the_results": {"notes": ["Another cut of this face gives 1.41 J/m², as the mean of its two sides.", "Another cut of this face gives 1.29 J/m²."]}, "run_times": {"this_property": ["The learned potential PET-OMat, first guess at the structure, which DFT may not use (8 atoms): 10 s on 4 vCPUs (AMD EPYC).", "The learned potential PET-OMat, screening and relaxations of candidate slabs, 3 runs (at most 112 atoms): from 31 s (1 face) to 2.0 min (13 faces) on 16 vCPUs (AMD EPYC), summing to 3.0 min.", "r²SCAN+rVV10 relaxation in a fixed cell, 5 runs (cell with vacuum): from 28 s (32 atoms, 25 k-points, 5 steps) to 3.0 min (32 atoms, 27 k-points, 6 steps) on 16 vCPUs, summing to 6.2 min.", "r²SCAN+rVV10 single point, 10 runs: from 23 s (8 atoms, 1,001 k-points) to 1.8 min (32 atoms, 56 k-points, cell with vacuum) on 16 vCPUs, summing to 8.3 min.", "Together these used 4.7 vCPU-hours.", "These runs were for 5 cuts of its faces together."]}}